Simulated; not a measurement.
{"formula": "Sc2IrAl3", "space_group": "P6_3/mmc", "property": "a calculation that gave no result", "of": {"calculation": "magnetocrystalline anisotropy", "settings": {"functional": "r2SCAN", "self-consistent": false}}, "method": {"name": "magnetocrystalline anisotropy, for the crystal as relaxed in r²SCAN", "program": "dft"}, "caution": "The crystal's structure or ground state is in some doubt; see the notes after the results.", "structure": {"cell": {"a": 5.286, "c": 8.45}, "sites": [["Sc", "4f", "1/3", "2/3", 0.0564], ["Ir", "2a", 0, 0, 0], ["Al", "6h", 0.8339, 0.6678, 0.25]], "relaxed_in": "r²SCAN", "starting_structure": "a calculated one from the Open Quantum Materials Database"}, "ground_state": {"method": "r²SCAN", "program": "dft", "energy_above_hull_meV_per_atom": 0, "magnetic_order": "ferromagnetic", "kind_of_order_is_decided_in_this_method": false}, "notes_on_the_results": {"notes": ["The anisotropy is not settled, since the spins' response to spin–orbit coupling could not be solved.", "The remaining notes are on the crystal's structure and ground state.", "The magnetic order is undecided, since the lowest states are too close to rank with confidence. DFT often gives a metal weak moments that the real one lacks, so this one's may not be real."]}, "run_times": {"this_calculation": ["r²SCAN single point with force-theorem magnetic anisotropy, stopped by an error (12 atoms, 245 k-points, spin-polarised): 20 s on 16 vCPUs (AMD EPYC)."]}}